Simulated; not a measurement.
{"material": "amorphous SiO₂/largely crystalline HfO₂ with an oxide layer of 50% Mg and 50% Zr", "family": "dipole layers between amorphous silica and largely crystalline hafnia", "design": {"dopant": "Zr", "codopant": "Mg", "share": 50}, "added_cations_1e14_per_cm2": {"Mg": 3.63, "Zr": 3.63}, "method": "Learned potentials made this structure. NEP89 quenched the two films, and PET-MAD relaxed them, and then, with every mass set to 25 u, melted the middle of the stack at 5000 K, held it at 3200 K for 4.5 ps, cooled it to 1400 K in 9 ps and then to 100 K, and relaxed it. r²SCAN at 500 eV (PAW, Γ point, dipole correction) then relaxed it for up to 12 steps, towards 0.12 eV/Å. Atoms tagged 0 stayed where the potentials put them, and those tagged 2 moved as one body. The undoped stacks' and crystalline oxides' values were calculated beforehand in the DFT code, with the same PAW files. A threshold shift is the vacuum step of a blank, which is the same stack with a layer of HfO₂, less this stack's.", "check_against_measurements": "This method missed its check: for six elements, differences between mean shifts were 0.32 V off, where 0.25 was allowed and predicting no change gives 0.44. That supports a large change's direction, and not its size. The other quantities are unchecked. No measured shift was compared for Zr.", "limits": "There is no silicon channel, gate metal or fixed charge, and the layer was put at the interface by hand. The potentials have no explicit long-range electrostatics. PET-MAD's energies favour large dipoles more than r²SCAN's do, so it probably exaggerates differences between layers. The slab's free faces can set its gap. The melt's height is fixed by an assumed volume for each oxide, which the added thickness mostly repeats.", "note": "This is one small glass. Its step scatters from glass to glass by 0.6 to 1.2 V, depending on the layer, so only the mean of many is a prediction. A state's shares are as the DFT code divides it among the atoms, and another division would give other shares.", "zero_of_the_shifts": "The blank only adds HfO₂ to HfO₂, which should shift nothing, yet its vacuum step lies 0.26 ± 0.05 V from that of the stack with no layer, for an unknown cause. So the zero of these shifts is unsure by about that much, and those from the blank were mostly more negative than the measured ones. This layer's mean shift is negative from the blank and positive from the stack with no layer, so the calculation doesn't show which way it moves a threshold.", "threshold_shift_of_all_cells_V": {"mean": -0.186, "standard_error": 0.068, "cells": 127, "mean_from_the_stack_with_no_layer": 0.075}, "r2SCAN": {"vacuum_step_hafnia_less_silica_eV": -0.71, "slab_gap_eV": 4.398, "highest_filled_state_shares": {"O": 0.95, "Si": 0.0, "Hf": 0.05, "Mg": 0.0, "Zr": 0.0}, "lowest_empty_state_shares": {"O": 0.49, "Si": 0.03, "Hf": 0.2, "Mg": 0.03, "Zr": 0.24}, "threshold_shift_V": -0.883, "largest_force_left_eV_per_angstrom": 0.074, "dopants": {"Mg": {"effective_coordination_number": 4.38, "oxygen_bond_angstrom": 2.001, "share_of_its_oxygens_on_Si": 0.12, "share_of_its_oxygens_on_Hf": 0.81}, "Zr": {"effective_coordination_number": 4.1, "oxygen_bond_angstrom": 1.988, "share_of_its_oxygens_on_Si": 0.21, "share_of_its_oxygens_on_Hf": 0.57}}, "Si_O_Si_bridges": 43, "oxygens_on_one_Si": 10, "O_O_bonds": 0}, "structure_from_the_learned_potentials": {"cell_angstrom": [10.5, 10.5, 29.0], "elements": "O O O Si O O Si O O Si Si Si O O Si Si O Si O Si O Si Si Si O O Si O Si O O O Si Si O O Si O O Si O O Si O O O O O O O O O O Si O Si Si O O Si O O O O O O O O Si O O O O O O O Hf Hf Hf Hf Hf Hf O Hf O Hf O O O O Hf O Hf O O O Hf O O Hf O O O O O O Hf Hf O O O O Hf Hf O O O O O O O O O O Hf O O O O O Hf Hf Hf Hf O Hf O Hf O O O O O Hf O Mg Zr O Zr O Zr O Zr O O O O O O O Mg Mg O Mg", "tags": "10010000100000111011110111110010001010000100001011110011000110000111010121122221211111121222112222112211111121212121211121222121221122221212122111111111111111111111", "positions_angstrom": [[1.66, 10.206, 13.193], [1.394, 6.51, 7.644], [8.62, 4.161, 5.387], [0.56, 6.616, 11.341], [8.257, 10.079, 8.926], [5.277, 7.773, 5.858], [3.845, 8.242, 6.426], [9.301, 0.424, 6.825], [4.933, 8.295, 10.376], [4.896, 7.31, 9.137], [1.675, 0.043, 9.012], [8.517, 4.153, 8.514], [9.757, 8.275, 7.558], [2.667, 0.768, 7.975], [7.848, 10.197, 10.475], [7.146, 2.343, 11.256], [6.556, 2.656, 9.749], [6.628, 7.547, 6.712], [4.301, 5.994, 9.943], [2.649, 0.259, 12.084], [3.082, 1.794, 12.462], [7.729, 4.358, 16.07], [4.367, 3.67, 6.429], [5.334, 9.289, 11.552], [8.45, 8.861, 11.178], [10.037, 5.322, 11.896], [8.42, 5.01, 11.428], [0.1, 7.848, 12.288], [2.022, 5.938, 6.261], [6.277, 7.185, 8.279], [6.247, 10.321, 10.704], [3.202, 4.806, 6.295], [3.911, 0.792, 6.964], [8.727, 9.536, 7.476], [4.081, 2.128, 10.133], [3.847, 7.892, 8.03], [9.152, 8.553, 12.613], [3.892, 2.138, 6.006], [4.679, 3.568, 8.019], [0.535, 7.675, 8.364], [0.061, 2.708, 6.555], [8.146, 3.483, 11.913], [7.195, 4.681, 6.057], [7.486, 8.92, 6.644], [1.434, 8.998, 8.608], [0.747, 5.16, 5.544], [8.285, 9.772, 17.932], [3.81, 9.864, 6.184], [0.176, 6.997, 9.82], [8.223, 1.125, 11.163], [8.352, 7.188, 17.855], [9.176, 9.989, 13.323], [7.202, 4.192, 7.595], [10.064, 4.243, 6.206], [7.322, 5.936, 12.078], [3.732, 5.763, 11.487], [5.148, 2.332, 8.947], [7.341, 6.294, 5.996], [0.371, 0.977, 8.811], [4.208, 2.633, 11.671], [2.077, 0.104, 10.571], [2.702, 7.331, 5.672], [9.688, 4.899, 7.658], [8.979, 2.593, 8.631], [5.714, 4.137, 5.579], [2.113, 6.198, 11.545], [3.788, 4.172, 11.761], [8.358, 5.026, 9.838], [9.943, 1.676, 7.68], [6.129, 8.683, 12.805], [5.21, 1.019, 7.96], [4.036, 9.948, 12.184], [9.971, 0.907, 23.613], [1.135, 6.971, 17.919], [8.097, 1.778, 17.885], [1.222, 3.3, 21.598], [2.974, 4.718, 22.079], [1.222, 2.055, 23.185], [8.227, 7.3, 23.188], [9.929, 5.802, 18.196], [6.474, 4.719, 22.078], [8.086, 3.206, 19.453], [6.327, 0.502, 16.129], [8.473, 8.465, 19.462], [8.435, 7.567, 13.693], [1.417, 8.333, 19.489], [6.535, 9.432, 19.857], [8.233, 8.549, 21.606], [9.867, 2.01, 19.661], [1.223, 5.828, 21.798], [9.974, 9.964, 22.091], [1.225, 8.55, 21.605], [1.17, 3.077, 19.527], [10.059, 7.205, 19.757], [9.977, 8.596, 23.568], [2.973, 8.598, 23.561], [8.223, 2.053, 23.183], [2.971, 3.35, 23.554], [7.384, 5.736, 15.269], [6.368, 6.871, 13.574], [9.972, 3.349, 23.559], [4.722, 0.58, 21.795], [6.414, 8.007, 15.419], [10.083, 9.757, 19.804], [2.924, 1.996, 19.632], [2.94, 4.498, 19.971], [2.977, 0.637, 18.104], [2.912, 5.642, 18.087], [4.725, 5.832, 21.79], [10.414, 8.661, 15.441], [6.47, 3.349, 23.549], [1.221, 4.358, 17.891], [2.971, 9.966, 22.088], [6.519, 0.433, 18.382], [2.978, 6.155, 23.607], [6.437, 4.405, 19.928], [8.225, 0.576, 21.799], [9.892, 4.507, 19.862], [9.93, 6.06, 16.096], [1.533, 9.516, 17.739], [2.972, 0.91, 23.61], [3.205, 7.238, 19.311], [1.221, 0.578, 21.8], [4.72, 3.306, 21.595], [6.472, 9.967, 22.087], [1.138, 1.678, 17.926], [6.474, 6.156, 23.606], [4.787, 9.57, 17.818], [8.229, 3.3, 21.597], [8.225, 5.829, 21.795], [9.854, 0.651, 18.135], [4.734, 3.178, 19.514], [4.721, 2.056, 23.179], [4.726, 7.302, 23.185], [9.974, 6.154, 23.611], [9.974, 4.715, 22.083], [8.311, 4.461, 17.64], [1.225, 7.301, 23.19], [3.119, 1.655, 16.315], [6.476, 8.598, 23.559], [2.907, 9.795, 19.931], [4.724, 8.554, 21.603], [6.47, 0.909, 23.608], [8.674, 7.486, 15.794], [6.532, 3.286, 16.004], [7.913, 1.726, 15.87], [1.769, 8.056, 16.19], [3.188, 9.221, 15.448], [5.129, 9.431, 15.838], [1.333, 4.031, 14.878], [10.315, 3.838, 13.861], [5.767, 2.345, 12.168], [0.134, 0.186, 14.368], [0.001, 1.99, 13.494], [6.558, 1.853, 19.859], [4.283, 4.178, 17.754], [3.089, 6.557, 16.325], [4.601, 6.413, 12.691], [8.856, 3.497, 15.216], [9.786, 0.892, 16.08], [1.653, 2.947, 16.412], [4.576, 8.63, 19.629], [4.866, 1.618, 18.142], [4.789, 2.676, 16.455]]}, "structure_after_r2SCAN": {"cell_angstrom": [10.5, 10.5, 29.0], "elements": "O O O Si O O Si O O Si Si Si O O Si Si O Si O Si O Si Si Si O O Si O Si O O O Si Si O O Si O O Si O O Si O O O O O O O O O O Si O Si Si O O Si O O O O O O O O Si O O O O O O O Hf Hf Hf Hf Hf Hf O Hf O Hf O O O O Hf O Hf O O O Hf O O Hf O O O O O O Hf Hf O O O O Hf Hf O O O O O O O O O O Hf O O O O O Hf Hf Hf Hf O Hf O Hf O O O O O Hf O Mg Zr O Zr O Zr O Zr O O O O O O O Mg Mg O Mg", "tags": "10010000100000111011110111110010001010000100001011110011000110000111010121122221211111121222112222112211111121212121211121222121221122221212122111111111111111111111", "positions_angstrom": [[1.638, 10.238, 13.158], [1.394, 6.51, 7.644], [8.62, 4.161, 5.387], [0.562, 6.664, 11.321], [8.257, 10.079, 8.926], [5.277, 7.773, 5.858], [3.845, 8.242, 6.426], [9.301, 0.424, 6.825], [4.899, 8.323, 10.356], [4.896, 7.31, 9.137], [1.675, 0.043, 9.012], [8.517, 4.153, 8.514], [9.757, 8.275, 7.558], [2.667, 0.768, 7.975], [7.83, 10.227, 10.458], [7.13, 2.374, 11.241], [6.552, 2.68, 9.733], [6.628, 7.547, 6.712], [4.312, 6.002, 9.948], [2.643, 0.299, 12.072], [3.074, 1.832, 12.451], [7.784, 4.597, 15.947], [4.367, 3.67, 6.429], [5.317, 9.34, 11.504], [8.446, 8.882, 11.122], [9.998, 5.396, 11.846], [8.37, 5.075, 11.393], [0.121, 7.916, 12.241], [2.022, 5.938, 6.261], [6.277, 7.185, 8.279], [6.224, 10.354, 10.629], [3.202, 4.806, 6.295], [3.911, 0.792, 6.964], [8.727, 9.536, 7.476], [4.077, 2.156, 10.13], [3.847, 7.892, 8.03], [9.172, 8.637, 12.553], [3.892, 2.138, 6.006], [4.679, 3.568, 8.019], [0.535, 7.675, 8.364], [0.061, 2.708, 6.555], [8.112, 3.543, 11.868], [7.195, 4.681, 6.057], [7.486, 8.92, 6.644], [1.434, 8.998, 8.608], [0.747, 5.16, 5.544], [8.35, 10.048, 17.728], [3.81, 9.864, 6.184], [0.159, 7.0, 9.801], [8.201, 1.155, 11.148], [8.373, 7.445, 17.745], [9.153, 10.095, 13.214], [7.202, 4.192, 7.595], [10.064, 4.243, 6.206], [7.29, 6.006, 12.048], [3.734, 5.798, 11.494], [5.148, 2.332, 8.947], [7.341, 6.294, 5.996], [0.371, 0.977, 8.811], [4.204, 2.664, 11.666], [2.077, 0.124, 10.561], [2.702, 7.331, 5.672], [9.688, 4.899, 7.658], [8.979, 2.593, 8.631], [5.714, 4.137, 5.579], [2.102, 6.21, 11.524], [3.822, 4.209, 11.779], [8.333, 5.065, 9.804], [9.943, 1.676, 7.68], [6.14, 8.776, 12.75], [5.21, 1.019, 7.96], [4.035, 10.005, 12.154], [10.03, 1.261, 23.422], [1.189, 7.281, 17.733], [8.158, 2.061, 17.716], [1.281, 3.654, 21.406], [3.034, 5.071, 21.887], [1.281, 2.409, 22.994], [8.287, 7.653, 22.997], [9.994, 6.11, 18.043], [6.533, 5.072, 21.887], [8.142, 3.512, 19.282], [6.405, 0.762, 15.946], [8.529, 8.778, 19.29], [8.442, 7.663, 13.61], [1.475, 8.659, 19.296], [6.599, 9.775, 19.675], [8.292, 8.903, 21.415], [9.925, 2.332, 19.488], [1.283, 6.182, 21.607], [10.034, 10.317, 21.9], [1.284, 8.903, 21.414], [1.231, 3.398, 19.347], [10.129, 7.54, 19.586], [10.037, 8.95, 23.376], [3.032, 8.952, 23.37], [8.282, 2.406, 22.992], [3.031, 3.704, 23.362], [7.362, 5.968, 15.2], [6.367, 6.982, 13.557], [10.032, 3.702, 23.367], [4.782, 0.933, 21.603], [6.464, 8.246, 15.331], [10.136, 10.088, 19.614], [2.989, 2.331, 19.437], [2.99, 4.837, 19.776], [3.033, 0.952, 17.925], [2.964, 5.96, 17.907], [4.784, 6.186, 21.599], [10.421, 8.91, 15.329], [6.53, 3.703, 23.358], [1.286, 4.664, 17.694], [3.03, 10.32, 21.896], [6.572, 0.742, 18.196], [3.037, 6.509, 23.415], [6.5, 4.745, 19.733], [8.284, 0.93, 21.608], [9.969, 4.832, 19.689], [9.919, 6.314, 15.963], [1.603, 9.824, 17.544], [3.032, 1.263, 23.418], [3.257, 7.571, 19.114], [1.28, 0.931, 21.609], [4.78, 3.659, 21.404], [6.532, 10.32, 21.896], [1.188, 1.978, 17.761], [6.534, 6.509, 23.414], [4.848, 9.875, 17.642], [8.288, 3.654, 21.406], [8.285, 6.182, 21.603], [9.91, 0.961, 17.978], [4.8, 3.505, 19.326], [4.781, 2.409, 22.988], [4.785, 7.656, 22.994], [10.033, 6.507, 23.42], [10.034, 5.069, 21.892], [8.381, 4.718, 17.494], [1.284, 7.654, 22.998], [3.168, 1.964, 16.133], [6.535, 8.951, 23.367], [2.965, 10.132, 19.737], [4.783, 8.908, 21.411], [6.53, 1.263, 23.416], [8.686, 7.759, 15.705], [6.592, 3.522, 15.865], [7.957, 1.984, 15.705], [1.839, 8.358, 15.994], [3.258, 9.536, 15.296], [5.198, 9.704, 15.671], [1.379, 4.226, 14.647], [10.342, 3.983, 13.678], [5.761, 2.355, 12.159], [0.093, 0.386, 14.229], [0.0, 2.135, 13.26], [6.605, 2.181, 19.67], [4.338, 4.499, 17.565], [3.142, 6.857, 16.134], [4.582, 6.495, 12.682], [8.899, 3.752, 15.06], [9.836, 1.187, 15.908], [1.694, 3.236, 16.24], [4.627, 8.95, 19.447], [4.923, 1.926, 17.96], [4.817, 2.999, 16.286]]}, "run_times": ["melt and quench of 2 cells with the learned potential PET-MAD, 64 runs (164 atoms): 2,145 to 4,724 s each on 4 vCPUs (AMD EPYC, Intel Xeon).", "r²SCAN relaxation, 127 runs (164 atoms): 98 to 1,416 s each on 16 vCPUs (AMD EPYC, Intel Xeon).", "HSE06 single point, 4 runs (164 atoms): 370 to 740 s each on 16 vCPUs (AMD EPYC, Intel Xeon)."]}